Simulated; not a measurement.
{"formula": "BaTi2O5", "space_group": "Pnma", "property": "point defect", "of": {"defect": "interstitial O"}, "method": {"name": "r²SCAN supercell at one k-point, searched from several starting structures in PBEsol, relaxed in VASP, given its energies by single points in our DFT code, corrected for its size, and set against HSE06's band edges", "program": "VASP 6.6.1 for the supercells' structures, with our DFT code for their energies, our DFT code for the band edges and the permittivity, and pydefect 0.10.1 for the correction", "known_error": "This sort of defect wasn't checked systematically, but donors' levels deeper than 0.1 eV were 0.4 eV from measured ones on average, and anion vacancies' 0.6 eV; formation energies were 0.5 eV off for Schottky and Frenkel pairs, nearly all in halides, and a like calculation of neutral oxygen vacancies was 0.8 eV off. All those tests but the oxygen vacancies' had VASP's energies for the supercells, and not our DFT code's. The cells weren't relaxed again in our DFT code, which would usually change the energies only slightly. A capture's relaxation and emission peak are more sensitive to that."}, "notes": ["Charges from +4 to −2 were calculated, in a supercell of 96 atoms whose images lie 10.3 Å apart. There, at one mean-value k-point, away from Γ, VASP relaxed 22 defect structures with PBEsol, and then, with r²SCAN, the best at each charge that the defect held. A relaxation stops, often at its first step in the second functional, once it is predicted to gain under 4 meV more in the first or 8 meV in the second, and that gain is counted. One that runs out of steps may have up to 50 meV left. The size correction (after Kumagai and Oba) uses a static permittivity of 15 to 25 by axis.", "Each charge's spin was chosen in PBEsol, at a k-point that splits degenerate levels, so a higher one may be the true one. Only its likeliest places were calculated, so a lower one may have been missed. Only the nearest neighbours are listed, so longer bonds may be left out. In such a compound of Ti, HSE06's gap may be too wide as well as too narrow, and the levels' depths err with it. The edges' error also passes into the formation energies of charged states, and of those with a shallow or localised carrier.", "The remaining notes are on the crystal's structure and ground state.", "In a wide-gap oxide of Ti, V, Nb, Ta, Mo or W, the gap in r²SCAN is typically 0 to 15% below the measured edge of absorption, by our tests."], "values": {"host_band_gap_eV": 4.54, "stable_charges": [2, 1, 0, -2], "transition_levels": [{"charges": "+2/+1", "above_valence_band_eV": 0.86, "below_conduction_band_eV": 3.68}, {"charges": "+1/0", "above_valence_band_eV": 1.17, "below_conduction_band_eV": 3.37}, {"charges": "0/-2", "above_valence_band_eV": 3.05, "below_conduction_band_eV": 1.49}], "formation_energy_with_fermi_level_at_valence_band_top_eV": {"+2": -0.06, "+1": 0.8, "0": 1.97, "-1": 5.38, "-2": 8.07}, "formation_energy_with_fermi_level_in_mid_gap_eV": 1.97, "growth_for_these_energies": {"favours_the_defect": "most", "chemical_potentials_from_elements_at_0_K_eV": {"O": -1.1}, "in_equilibrium_with": ["O₂ gas at 1000 K and 1 bar"]}, "opposite_growth": {"chemical_potentials_from_elements_at_0_K_eV": {"O": -3.88}, "in_equilibrium_with": ["solid BaTiO₃ from the Materials Project", "solid Ba₄Ti₁₂O₂₇ from the Materials Project"], "adds_to_formation_energy_eV": 2.78}, "unpaired_electrons": {"+2": 0, "+1": 1, "0": 0, "-2": 0}, "capture_of_a_carrier": {"charge_before": -2, "captures": "hole", "zero_phonon_line_eV": 2.68, "relaxation_energy_eV": 1.33, "mean_phonon_energy_meV": 51, "huang_rhys_factor": 26.2, "classical_barrier_to_nonradiative_capture_eV": 0.34, "emission_peak_if_radiative_eV": 1.35, "emission_width_at_300_K_eV": 0.7}}, "structure": {"cell": {"a": 10.304, "b": 3.919, "c": 10.913}, "sites": [["Ba", "4c", 0.05, 0.25, 0.177], ["Ti", "4c", 0.1468, 0.25, 0.5923], ["Ti", "4c", 0.2662, 0.25, 0.8974], ["O", "4c", 0.0996, 0.25, 0.9246], ["O", "4c", 0.1992, 0.25, 0.417], ["O", "4c", 0.2654, 0.25, 0.7201], ["O", "4c", 0.3258, 0.25, 0.0694], ["O", "4c", 0.4893, 0.25, 0.8508]], "relaxed_in": "r²SCAN", "starting_structure": "a calculated one from the Materials Project"}, "ground_state": {"method": "r²SCAN", "program": "our DFT code", "energy_above_hull_meV_per_atom": 1, "magnetic_order": "none"}, "notes_on_the_results": {"notes": ["Aligned by the mean electrostatic potential, HSE06's valence-band top lies 0.69 eV below r²SCAN's, and its conduction-band bottom 0.57 eV above r²SCAN's, whose gap is 3.28 eV with the supercell's settings. Unless it is said below, a deep level stays put while those edges move, so its depth changes by that edge's shift.", "The formation energies and levels are from single points in our DFT code with r²SCAN, at the same k-point, on the structures that VASP relaxed: the perfect cell's and the defect's at charges of +2, +1, 0, −1 and −2. The elements' energies are our DFT code's too, as the chemical potentials are. The structures, the spins, the orbitals that decide which states count and the relaxation that follows a capture are VASP's. So are r²SCAN's own gap and band edges above, and the energy by which the perfect crystal traps a carrier, which therefore compares only roughly with the energies here.", "The level (0/−2) takes more than one electron at once (negative U), and there the charge −1 lies 0.37 eV higher.", "At a charge of −2, it has 2 Ti at 1.98 to 2.01 Å, 1 O at 2.33 Å and 2 Ba at 2.55 to 2.91 Å. At a charge of 0, it has 1 O at 1.47 Å, and one O atom has moved 0.8 Å away from it. At a charge of +1, with one unpaired electron and 85% of the atoms' spin on two O, it has 1 O at 1.34 Å, and one O atom has moved 0.7 Å away from it. At a charge of +2, it has 2 O at 1.45 to 1.52 Å.", "These energies put the crystal 1 meV per atom above its competing phases of other formulas, which is within the functional's error, so it is taken as level with them, which narrows the chemical potentials' range or fixes them. From its element at 0 K, whatever else that would form, it costs 1.10 eV less.", "At a charge of −2 the defect can capture a hole from the valence-band top, which frees 2.68 eV. The atoms then move, by 4.2 amu^½ Å in mass-weighted distance, and give 1.33 eV to phonons, so the emission peaks at 1.35 eV. Of that relaxation, 0.30 eV is the correction for the cell's size, mostly for the ions' polarisation beyond it. The motion and its forces are only those within the cell. By the forces that set off that motion, the phonons' mean energy is 51 meV, and so the Huang–Rhys factor is 26. That makes the band 0.61 eV wide at half its height in the cold, and 0.70 eV at 300 K. The two states' parabolas cross 0.34 eV up, which is the classical barrier to capture without light. Any error in HSE06's gap passes into these energies. This capture is at the level (−1/−2), 2.68 eV above the valence-band top and 1.85 eV below the conduction-band bottom. That isn't among the levels above, since the state at a charge of −1 misses being stable by 0.37 eV where it comes nearest. In that state, with one unpaired electron and 85% of the atoms' spin on two O, it has 3 Ti at 1.98 to 2.77 Å, 2 O at 2.04 to 2.34 Å and 2 Ba at 2.81 to 2.89 Å. Stiff modes rule the phonons' mean energy, so the Huang–Rhys factor is a lower bound. The hole is taken from its band's edge, though by this method it first traps itself in this crystal, by 0.64 eV, which would lower the zero-phonon line by as much. In our tests in GaN, this method's emission peaks were 0.15 to 0.9 eV too low.", "O₂ is taken as no richer than at 1000 K and 1 bar, and all else is at 0 K. With the Fermi level less than 0.03 eV above the valence-band top, or less than 0.50 eV below the conduction-band bottom, its energy is below zero, so it would form until it had pushed the Fermi level back."]}, "run_times": {"this_property": ["Our DFT code, r²SCAN single point, 7 runs: from 22 s (32 atoms, 24 k-points) to 1.9 min (97 atoms, 1 k-point, spin-polarised, charged cell) on 4 vCPUs, summing to 7.0 min.", "Our DFT code, HSE06 single point with band energies (32 atoms, 12 k-points, bands at 1 k-point): 1.8 min on 16 vCPUs (AMD EPYC).", "Our DFT code, r²SCAN single point with band energies (32 atoms, 48 k-points, bands at 4 k-points): 11 s on 16 vCPUs (AMD EPYC).", "Our DFT code, r²SCAN DFPT Γ-point phonons, permittivity and Born charges with their ground state (32 atoms, 24 k-points, further k-points of its own for the field's response): 1.7 min on 16 vCPUs (AMD EPYC).", "pydefect, finite-size charge corrections, 23 runs: 2 to 3 s each on 4 vCPUs (AMD EPYC), summing to 49 s.", "Its runs, timed or not, include those on the perfect crystal, and any on an element, but not those behind its hull of competing phases."]}}